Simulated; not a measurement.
{"formula": "Sr2AgGe3", "space_group": "Fmmm", "property": "vacancy", "of": {"defect": "Sr vacancy", "site": ["Sr", "8f", 0.25, 0.25, 0.25], "charge": 0}, "method": {"name": "r²SCAN supercell, relaxed in a fixed cell", "program": "dft", "known_error": "In 25 pure metals the vacancy's energy was 0.3 eV from the measured one on average and up to 1.1 eV off; no alloy or metallic compound was checked, and of magnetic compounds only two oxides, whose O vacancies were 0.3 and 0.9 eV too high."}, "notes": ["It is in a supercell of 48 atoms that repeats every 9.3 Å.", "In the compound the chemical potential of Sr is at most its element's, and wherever it is lower, the vacancy costs less by as much.", "An element's sites are numbered in the order in which the structure lists them."], "structure": {"cell": {"a": 8.702, "b": 9.263, "c": 15.034}, "sites": [["Sr", "8f", 0.25, 0.25, 0.25], ["Sr", "8h", 0, 0.246, 0], ["Ag", "8i", 0, 0, 0.3337], ["Ge", "8i", 0, 0, 0.164], ["Ge", "16n", 0.2471, 0, 0.0819]], "relaxed_in": "r²SCAN", "starting_structure": "a calculated one, made by putting other elements into a structure from the Materials Project or the Crystallography Open Database and relaxing it with the learned potential PET-OMat"}, "values": {"formation_energy_with_its_atom_put_in_its_element_eV": 3.13, "the_same_with_no_atom_moved_eV": 3.19, "element_as": "fcc Sr (space group Fm-3m, ferromagnetic in r²SCAN, unlike the real metal; the moments lower that metal by about 8 meV per Sr atom)", "change_of_net_moment_muB": 0.0}, "ground_state": {"method": "r²SCAN", "program": "dft", "energy_above_hull_meV_per_atom": 0, "magnetic_order": "none"}, "notes_on_the_results": {"notes": ["Of the sites that DFT relaxed, the cheapest is Sr1.", "Relaxing moves the nearest atoms: 4 Ag by 0.03 Å inwards; 8 Ge by 0.03 Å outwards on average.", "A learned potential (PET-OMat) gave DFT its first guesses. It also pushed the atoms around this vacancy to look for other minima, and the lowest that it reached in that way led DFT to a higher form. Also relaxed: Sr2, 0.27 eV higher (its largest move is Ge's 0.07 Å); Sr1 from a pushed guess, 0.44 eV higher (its largest move is Ag's 2.08 Å and its shortest new contact is Ag–Ge at 2.86 Å). That comparison is only on the relaxation's coarser k-points."]}, "run_times": {"this_property": ["The learned potential PET-OMat, relaxations of a supercell with a vacancy (47 atoms, 2 defect positions): 32 s on 16 vCPUs (Intel Xeon).", "r²SCAN relaxation in a fixed cell, 4 runs (3×3×3 k-mesh): from 47 s (47 atoms, 5 steps) to 2.0 min (47 atoms, 6 steps) on 16 vCPUs (AMD EPYC), summing to 4.9 min.", "r²SCAN single point, 10 runs: from 17 s (12 atoms, 576 k-points) to 2.3 min (47 atoms, 3×3×3 k-mesh, spin-polarised) on 16 vCPUs, summing to 13 min.", "r²SCAN single point (12 atoms, 108 k-points): 15 s on 4 vCPUs (AMD EPYC).", "Together these used 4.9 vCPU-hours.", "Its runs, timed or not, include those on the perfect crystal, but not any shared ones behind its element's energy."]}}